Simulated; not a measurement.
{"formula": "Ba2CaSnSe4", "space_group": "P2/m", "property": "Bader charges", "method": {"name": "r²SCAN+rVV10, with Bader's analysis of the density", "program": "our DFT code", "known_error": "In our tests on over 100 crystals, our DFT code's and VASP's mean charges of an element differed by 0.01 e in the median, and by about 0.3 e at most, in perchlorates, where our DFT code's match a calculation with all the electrons."}, "notes": ["Sites are numbered by element in the order of the structure's list, and are given only where an element's atoms differ by 0.05 e or more.", "A Bader charge is not an oxidation state: in a salt it's usually smaller, and in an alloy it also counts how the atoms share the space.", "Our own script averages the atoms' charges, and gives any maximum of the density on a bond between two like atoms of a non-metal or metalloid to those atoms.", "The values leave out spin–orbit coupling.", "The remaining notes are on the crystal's structure and ground state.", "The gap in r²SCAN+rVV10 is typically 20 to 30% too narrow, by our tests."], "values": {"mean_charges_e": {"Ba": 1.41, "Ca": 1.52, "Sn": 0.95, "Se": -1.32}, "charges_of_unlike_sites_e": {"Se1": -1.37, "Se2": -1.27}, "mean_basin_volumes_Å3": {"Ba": 27.5, "Ca": 14.7, "Sn": 25.1, "Se": 38.6}}, "structure": {"cell": {"a": 7.681, "b": 4.445, "c": 7.739, "beta": 109.38}, "sites": [["Ba", "1a", 0, 0, 0], ["Ba", "1f", 0, 0.5, 0.5], ["Ca", "1e", 0.5, 0.5, 0], ["Sn", "1g", 0.5, 0, 0.5], ["Se", "2m", 0.2748, 0, 0.7617], ["Se", "2n", 0.2724, 0.5, 0.2532]], "relaxed_in": "r²SCAN+rVV10", "starting_structure": "a calculated one from the Alexandria database"}, "ground_state": {"method": "r²SCAN+rVV10", "program": "our DFT code", "energy_above_hull_meV_per_atom": 75, "magnetic_order": "none"}, "run_times": {"this_property": ["Our DFT code, r²SCAN+rVV10 single point with Bader charges (8 atoms, 144 k-points): 30 s on 4 vCPUs (AMD EPYC)."]}}